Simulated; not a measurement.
{"material": "amorphous Pr₀.₈B₀.₂O₁.₅ on monolayer WS₂", "family": "amorphous insulators on monolayer channels", "design": {"channel": "WS2", "host": "Pr", "guest": "B", "share": 0.2, "nitrogen": 0}, "what": "one periodic stack of amorphous Pr₀.₈B₀.₂O₁.₅ and monolayer WS₂, with two interfaces", "formula": "Pr35W12B9H8O70S24", "method": "A stack is periodic, with one perfect trigonal prismatic sheet of 12 formula units between the two faces of a film of the insulator. The film was melted and quenched alone by the learned potential PET-MAD, with every mass set to 25 u, and four hydrogens on each face, which extra anions balance (two H₂O in an oxide). Restraints kept it within 21 Å, the anions apart, and each hydrogen on an anion near its face. That potential, with D3's dispersion, laid the sheet on the film and set the stack's height. Then r²SCAN+rVV10 relaxed its atoms for up to about eight steps at Γ, and r²SCAN at one other k-point lined up the sheet and the film's middle by the potentials at their atoms. The insulator's edges are medians over 6 cells of the glass alone, which PET-MAD quenched and r²SCAN relaxed. They are from PBE0 with 1/ε∞ of exact exchange, in one snapshot of PET-MAD's zero-point and 300 K vibrations. The sheet is cut from the 2H crystal, as r²SCAN+rVV10 relaxes that. Its edges are the free sheet's in HSE06, each moved as spin–orbit coupling moves r²SCAN's. The code is our DFT code, but for the crystal, the spin–orbit shifts and the glass's ε∞, which are VASP's.", "check_against_measurements": {"summary": "This method failed its check, against 20 barriers for holes by photoemission on MoS₂ and WS₂ of one or more layers. A change of insulator was 1.31 eV off (root mean square), where 0.5 was allowed and predicting no change gives 1.28. The values were 1.0 eV off, and the worst, one each of TiO₂ and ZnO, 2.5 eV. Three changes of channel on silica were 0.95 eV off, against 0.57. Six conduction edges by internal photoemission were from 0.4 eV too low to 1.4 eV too high. These figures are from before hydrogen was tethered to the anions in the melt. The channel's gap, which the barrier for electrons subtracts, is unchecked, as are the density, the permittivity and the bonds.", "properties": {}}, "known_limit": "Where our DFT code holds a lanthanide's 4f shell in the core, it uses pslibrary's PAW files with an added f projector. That projector was set by agreement with VASP, so a repeat in VASP isn't wholly independent.", "caveats": ["The barriers rest on the dipoles of the film's faces, which the potential and the assumed amount of hydrogen set, and the standard errors leave that out. The potential feels no long-range field, and nothing keeps a film unpolarised. So a stack's barriers are for the film's middle, between faces whose own can differ by 2 eV. An insulator that is grown on a sheet may meet it quite differently, and its screening of the sheet's gap isn't included.", "A stack has a gap if r²SCAN gives it over 0.3 eV at its one k-point. The others are averaged in, and the mean is unsound if they are the majority.", "The learned potential treated Pr as La. DFT has Pr with its 4f shell in the core, so the edges leave out any 4f levels.", "By our own rule, a cell is partly crystallised if its cations' strongest Bragg peak is over half a perfect crystal's. Glassy ones have 0.15 to 0.4 of it, and some lie between.", "The hybrid's gaps of these glasses can miss those of real films by about 2 eV either way. Silica's is 9.9 eV against a measured 8.9 (Afanas'ev and Stesmans, 2000).", "The quick quench leaves defects in some films, such as molecules of water, or silicon with under four anions."], "this_stack": {"electron_barrier_ev": 3.596, "hole_barrier_ev": -0.22, "r2scan_gap_at_one_k_point_ev": 0.794}, "mean_of_all_stacks": {"electron_barrier_ev": 3.317, "hole_barrier_ev": 0.06, "percent_with_a_gap": 100.0}, "partly_crystallised": false, "strongest_bragg_peak_of_the_cations": 0.387, "closest_pair_across_without_hydrogen": {"atoms": "S–O", "angstrom": 2.7}, "hydrogens_on_no_anion": 0, "oxygens_with_two_or_more_hydrogens": 0, "quench_ps": 15.0, "structure_from_learned_potential": {"lattice_angstrom": [[10.97, 0.0, 0.0], [-5.485, 9.5, 0.0], [0.0, 0.0, 24.636]], "sites_fractional": [["W", 0.1523, 0.6508, 0.0667], ["S", 0.8189, 0.3176, 0.0024], ["S", 0.8187, 0.3133, 0.128], ["W", 0.3198, 0.9837, 0.0671], ["S", 0.9862, 0.6514, 0.003], ["S", 0.9872, 0.6524, 0.1296], ["W", 0.1544, 0.1504, 0.067], ["S", 0.8196, 0.8159, 0.0032], ["S", 0.8211, 0.8184, 0.1308], ["W", 0.3203, 0.4839, 0.0675], ["S", 0.9872, 0.1489, 0.0031], ["S", 0.9858, 0.1508, 0.1294], ["W", 0.4853, 0.8151, 0.0676], ["S", 0.1532, 0.4839, 0.0039], ["S", 0.1496, 0.4821, 0.1292], ["W", 0.4875, 0.317, 0.0668], ["S", 0.1541, 0.9846, 0.0033], ["S", 0.1535, 0.9844, 0.1307], ["W", 0.6535, 0.6512, 0.0676], ["S", 0.3213, 0.3184, 0.0037], ["S", 0.3206, 0.3174, 0.1301], ["W", 0.8195, 0.9823, 0.0667], ["S", 0.4865, 0.6497, 0.004], ["S", 0.4859, 0.6497, 0.1313], ["W", 0.6519, 0.1489, 0.0659], ["S", 0.3196, 0.8165, 0.0038], ["S", 0.3187, 0.8159, 0.1307], ["W", 0.8207, 0.4843, 0.0664], ["S", 0.4859, 0.1503, 0.0028], ["S", 0.4881, 0.1506, 0.1301], ["W", 0.9871, 0.8184, 0.0667], ["S", 0.6542, 0.4859, 0.0041], ["S", 0.6545, 0.4834, 0.13], ["W", 0.9854, 0.316, 0.0655], ["S", 0.6515, 0.9801, 0.0041], ["S", 0.6535, 0.984, 0.13], ["B", 0.1144, 0.1999, 0.3588], ["O", 0.0278, 0.1284, 0.5136], ["Pr", 0.8739, 0.3622, 0.6027], ["B", 0.325, 0.4457, 0.3849], ["O", 0.3046, 0.0161, 0.8748], ["O", 0.9808, 0.0885, 0.7065], ["Pr", 0.0559, 0.4499, 0.4173], ["O", 0.3296, 0.7014, 0.5283], ["O", 0.1413, 0.9265, 0.4666], ["O", 0.8214, 0.9365, 0.2961], ["Pr", 0.0515, 0.9727, 0.2716], ["O", 0.6314, 0.4736, 0.3731], ["Pr", 0.1879, 0.8405, 0.5474], ["Pr", 0.5128, 0.8668, 0.5901], ["O", 0.9051, 0.5279, 0.4168], ["Pr", 0.2666, 0.6764, 0.3038], ["O", 0.0002, 0.3343, 0.5109], ["O", 0.035, 0.4915, 0.3237], ["Pr", 0.4381, 0.7292, 0.4473], ["O", 0.9989, 0.8417, 0.6762], ["Pr", 0.2251, 0.4872, 0.5783], ["O", 0.6029, 0.0712, 0.7797], ["O", 0.2417, 0.4967, 0.2488], ["Pr", 0.6629, 0.1336, 0.4984], ["O", 0.084, 0.0653, 0.3648], ["Pr", 0.0151, 0.9395, 0.7625], ["O", 0.7389, 0.8094, 0.7505], ["O", 0.8439, 0.528, 0.6573], ["O", 0.2446, 0.0964, 0.5628], ["O", 0.6447, 0.5759, 0.718], ["O", 0.5178, 0.8661, 0.6881], ["Pr", 0.7871, 0.6992, 0.6239], ["Pr", 0.0988, 0.6849, 0.6784], ["O", 0.7146, 0.2112, 0.2899], ["Pr", 0.2622, 0.7019, 0.8382], ["Pr", 0.0926, 0.3285, 0.7187], ["O", 0.3596, 0.1019, 0.3904], ["Pr", 0.8246, 0.8808, 0.49], ["B", 0.1727, 0.9383, 0.876], ["O", 0.2932, 0.4539, 0.4376], ["O", 0.5071, 0.2326, 0.4626], ["O", 0.882, 0.4578, 0.2298], ["O", 0.2381, 0.238, 0.8704], ["B", 0.9678, 0.2025, 0.4935], ["O", 0.8086, 0.3907, 0.8217], ["O", 0.2339, 0.5501, 0.677], ["Pr", 0.3551, 0.3654, 0.2634], ["O", 0.4281, 0.4123, 0.5455], ["O", 0.0419, 0.8584, 0.871], ["O", 0.8671, 0.2991, 0.6982], ["O", 0.3265, 0.1482, 0.2586], ["O", 0.4935, 0.6083, 0.6051], ["O", 0.2572, 0.4953, 0.8863], ["O", 0.7677, 0.1305, 0.8912], ["O", 0.5842, 0.1184, 0.3993], ["Pr", 0.6735, 0.8873, 0.836], ["O", 0.9528, 0.8279, 0.5591], ["Pr", 0.6997, 0.4957, 0.4616], ["O", 0.8687, 0.1393, 0.4524], ["O", 0.4761, 0.8923, 0.8822], ["O", 0.8356, 0.6653, 0.7806], ["O", 0.6181, 0.5253, 0.2615], ["O", 0.4381, 0.6736, 0.8006], ["O", 0.2568, 0.1214, 0.7392], ["O", 0.2309, 0.6909, 0.4017], ["O", 0.9246, 0.0503, 0.8232], ["O", 0.5416, 0.2182, 0.6728], ["O", 0.0208, 0.2471, 0.355], ["Pr", 0.0258, 0.2372, 0.8746], ["O", 0.4424, 0.0106, 0.5379], ["Pr", 0.8106, 0.5992, 0.8777], ["O", 0.4037, 0.5596, 0.353], ["O", 0.067, 0.2855, 0.623], ["Pr", 0.4791, 0.2183, 0.5853], ["Pr", 0.4316, 0.061, 0.3057], ["Pr", 0.4031, 0.0033, 0.7208], ["O", 0.5126, 0.8825, 0.2947], ["Pr", 0.752, 0.0476, 0.6901], ["B", 0.7394, 0.6829, 0.7511], ["Pr", 0.2479, 0.1595, 0.4697], ["O", 0.8291, 0.7373, 0.4273], ["O", 0.3323, 0.3688, 0.7534], ["Pr", 0.7118, 0.3851, 0.729], ["B", 0.5198, 0.5493, 0.5589], ["O", 0.0801, 0.5893, 0.5886], ["Pr", 0.0385, 0.0506, 0.614], ["O", 0.9092, 0.7281, 0.3159], ["O", 0.5989, 0.3954, 0.884], ["O", 0.6608, 0.6869, 0.8697], ["Pr", 0.6911, 0.707, 0.3409], ["O", 0.6973, 0.1167, 0.5976], ["Pr", 0.8061, 0.4797, 0.3178], ["Pr", 0.5775, 0.1804, 0.8559], ["O", 0.7079, 0.3567, 0.5405], ["B", 0.4842, 0.1525, 0.4166], ["Pr", 0.448, 0.4674, 0.8467], ["B", 0.9513, 0.4517, 0.8297], ["Pr", 0.0644, 0.7914, 0.3912], ["B", 0.3529, 0.2532, 0.7577], ["O", 0.4737, 0.273, 0.7843], ["O", 0.2627, 0.3085, 0.3612], ["Pr", 0.7639, 0.0558, 0.3551], ["O", 0.6428, 0.6328, 0.53], ["O", 0.2881, 0.8784, 0.6371], ["O", 0.0331, 0.4016, 0.8064], ["O", 0.6542, 0.8506, 0.4007], ["Pr", 0.4604, 0.6404, 0.7101], ["Pr", 0.0121, 0.3343, 0.2534], ["O", 0.6217, 0.8988, 0.506], ["O", 0.7813, 0.9114, 0.6207], ["O", 0.0155, 0.5649, 0.8641], ["O", 0.1101, 0.1977, 0.2523], ["O", 0.2123, 0.8611, 0.3067], ["O", 0.216, 0.7957, 0.7627], ["H", 0.7196, 0.2338, 0.2517], ["H", 0.6566, 0.56, 0.2259], ["H", 0.8573, 0.4922, 0.1983], ["H", 0.5752, 0.888, 0.2661], ["H", 0.4651, 0.8895, 0.9211], ["H", 0.2681, 0.1691, 0.8728], ["H", 0.7417, 0.1065, 0.9287], ["H", 0.2625, 0.506, 0.9251]]}, "structure_after_r2scan": {"lattice_angstrom": [[10.97, 0.0, 0.0], [-5.485, 9.5, 0.0], [0.0, 0.0, 24.636]], "sites_fractional": [["W", 0.1142, 0.6578, 0.0692], ["S", 0.7807, 0.3249, 0.004], ["S", 0.7761, 0.321, 0.1312], ["W", 0.2818, 0.9918, 0.0695], ["S", 0.9473, 0.6592, 0.0052], ["S", 0.9464, 0.6576, 0.132], ["W", 0.1166, 0.1594, 0.0711], ["S", 0.7809, 0.8248, 0.0059], ["S", 0.7816, 0.8253, 0.134], ["W", 0.2816, 0.4914, 0.0708], ["S", 0.951, 0.1586, 0.0065], ["S", 0.9475, 0.1595, 0.1338], ["W", 0.447, 0.8237, 0.0699], ["S", 0.115, 0.4912, 0.006], ["S", 0.113, 0.4907, 0.1331], ["W", 0.4483, 0.3246, 0.0698], ["S", 0.1151, 0.9934, 0.0063], ["S", 0.1153, 0.9911, 0.1343], ["W", 0.6148, 0.6582, 0.0701], ["S", 0.2815, 0.3255, 0.0073], ["S", 0.2837, 0.3259, 0.1349], ["W", 0.7814, 0.9911, 0.0699], ["S", 0.4479, 0.6573, 0.0064], ["S", 0.4482, 0.6585, 0.1343], ["W", 0.6126, 0.1574, 0.0676], ["S", 0.2812, 0.8244, 0.0057], ["S", 0.2805, 0.8242, 0.1334], ["W", 0.7796, 0.49, 0.0684], ["S", 0.4459, 0.1586, 0.0045], ["S", 0.4489, 0.1575, 0.1328], ["W", 0.9476, 0.826, 0.0696], ["S", 0.613, 0.4922, 0.0056], ["S", 0.6154, 0.4903, 0.1332], ["W", 0.9464, 0.3249, 0.0691], ["S", 0.6138, 0.9889, 0.006], ["S", 0.614, 0.9925, 0.1329], ["B", 0.1109, 0.1976, 0.3592], ["O", 0.0264, 0.1156, 0.5059], ["Pr", 0.8838, 0.3632, 0.5988], ["B", 0.329, 0.4516, 0.3987], ["O", 0.3355, 0.0367, 0.8782], ["O", 0.0028, 0.0885, 0.7022], ["Pr", 0.0529, 0.4315, 0.4165], ["O", 0.3357, 0.7063, 0.5301], ["O", 0.1785, 0.9137, 0.4577], ["O", 0.8243, 0.9269, 0.2973], ["Pr", 0.043, 0.9556, 0.2833], ["O", 0.6216, 0.4575, 0.3667], ["Pr", 0.1996, 0.8382, 0.5461], ["Pr", 0.5204, 0.8698, 0.5891], ["O", 0.8911, 0.4986, 0.4136], ["Pr", 0.2795, 0.6741, 0.3099], ["O", 0.0161, 0.3328, 0.5097], ["O", 0.0443, 0.4956, 0.3235], ["Pr", 0.44, 0.7331, 0.4492], ["O", 0.0154, 0.8391, 0.669], ["Pr", 0.2367, 0.486, 0.5745], ["O", 0.6199, 0.0764, 0.7754], ["O", 0.2673, 0.4962, 0.2551], ["Pr", 0.6615, 0.1318, 0.4942], ["O", 0.0834, 0.0656, 0.3722], ["Pr", 0.0264, 0.9314, 0.7569], ["O", 0.7506, 0.8056, 0.7444], ["O", 0.8521, 0.5255, 0.6536], ["O", 0.2493, 0.0914, 0.557], ["O", 0.6493, 0.5688, 0.714], ["O", 0.5407, 0.8699, 0.6872], ["Pr", 0.8044, 0.7003, 0.6191], ["Pr", 0.1091, 0.6783, 0.6746], ["O", 0.7346, 0.2081, 0.2887], ["Pr", 0.2736, 0.6897, 0.8344], ["Pr", 0.1038, 0.3281, 0.7135], ["O", 0.3865, 0.1488, 0.3746], ["Pr", 0.8206, 0.8727, 0.4903], ["B", 0.209, 0.9476, 0.8677], ["O", 0.3069, 0.4678, 0.4514], ["O", 0.5075, 0.2308, 0.4576], ["O", 0.8977, 0.4411, 0.2265], ["O", 0.2551, 0.2416, 0.8855], ["B", 0.9735, 0.1999, 0.4899], ["O", 0.8231, 0.3913, 0.8154], ["O", 0.2497, 0.5456, 0.6722], ["Pr", 0.3885, 0.3683, 0.287], ["O", 0.4434, 0.4111, 0.5536], ["O", 0.0826, 0.8551, 0.859], ["O", 0.8794, 0.3022, 0.6949], ["O", 0.4244, 0.2037, 0.2482], ["O", 0.5103, 0.6219, 0.6032], ["O", 0.2721, 0.4947, 0.8872], ["O", 0.783, 0.127, 0.8902], ["O", 0.5848, 0.1171, 0.3938], ["Pr", 0.6838, 0.8828, 0.8277], ["O", 0.9642, 0.8234, 0.5522], ["Pr", 0.6965, 0.484, 0.4602], ["O", 0.8727, 0.1515, 0.4485], ["O", 0.4844, 0.8862, 0.8764], ["O", 0.8472, 0.6616, 0.7737], ["O", 0.6238, 0.554, 0.2617], ["O", 0.4493, 0.6592, 0.7974], ["O", 0.2733, 0.0969, 0.7545], ["O", 0.2264, 0.6725, 0.4033], ["O", 0.9361, 0.0325, 0.8218], ["O", 0.5341, 0.2154, 0.6723], ["O", 0.0124, 0.2389, 0.352], ["Pr", 0.0394, 0.2285, 0.8684], ["O", 0.4492, 0.0107, 0.536], ["Pr", 0.8294, 0.5995, 0.8668], ["O", 0.4126, 0.5606, 0.3647], ["O", 0.0686, 0.2798, 0.6183], ["Pr", 0.4822, 0.2159, 0.5831], ["Pr", 0.4461, 0.0564, 0.3016], ["Pr", 0.4165, 0.9932, 0.7176], ["O", 0.5232, 0.8778, 0.2973], ["Pr", 0.773, 0.0527, 0.6813], ["B", 0.7477, 0.6776, 0.7453], ["Pr", 0.245, 0.1379, 0.4616], ["O", 0.8322, 0.7228, 0.4272], ["O", 0.3147, 0.337, 0.7622], ["Pr", 0.7171, 0.3781, 0.7242], ["B", 0.5335, 0.5516, 0.5607], ["O", 0.0891, 0.5858, 0.5859], ["Pr", 0.0489, 0.0503, 0.6076], ["O", 0.9097, 0.7125, 0.3156], ["O", 0.624, 0.4, 0.8863], ["O", 0.6769, 0.6886, 0.8656], ["Pr", 0.6971, 0.7016, 0.3461], ["O", 0.7049, 0.1171, 0.5966], ["Pr", 0.8049, 0.467, 0.3147], ["Pr", 0.5957, 0.1814, 0.8521], ["O", 0.7131, 0.3518, 0.5358], ["B", 0.4944, 0.1687, 0.4076], ["Pr", 0.4607, 0.4636, 0.8458], ["B", 0.9642, 0.4447, 0.8262], ["Pr", 0.0573, 0.7546, 0.393], ["B", 0.3579, 0.2372, 0.7661], ["O", 0.4922, 0.2846, 0.7881], ["O", 0.2499, 0.313, 0.3762], ["Pr", 0.7628, 0.0505, 0.3565], ["O", 0.6522, 0.6274, 0.5282], ["O", 0.3057, 0.873, 0.6356], ["O", 0.0451, 0.3922, 0.8035], ["O", 0.6632, 0.8489, 0.4039], ["Pr", 0.4762, 0.6438, 0.7053], ["Pr", 0.0387, 0.3357, 0.26], ["O", 0.6277, 0.9025, 0.5048], ["O", 0.7987, 0.9151, 0.6116], ["O", 0.0288, 0.5541, 0.8625], ["O", 0.1438, 0.1951, 0.2718], ["O", 0.2181, 0.8603, 0.3077], ["O", 0.2305, 0.7813, 0.7585], ["H", 0.7371, 0.229, 0.2504], ["H", 0.6603, 0.6064, 0.2285], ["H", 0.9346, 0.5299, 0.2079], ["H", 0.5868, 0.8723, 0.2714], ["H", 0.4858, 0.8813, 0.9154], ["H", 0.2847, 0.1722, 0.889], ["H", 0.751, 0.0919, 0.9264], ["H", 0.2742, 0.4918, 0.9263]]}, "definitions": "The barrier for holes is the channel's valence edge less the insulator's, and that for electrons is the insulator's conduction edge less the channel's. By our own rule, the glass's valence edge passes over one filled level for every 20 anions, which in oxides usually puts it 0.2 to 0.7 eV under the highest, and with nitrogen can put it further. Its conduction edge passes over up to as many empty levels that are spread over fewer than ten atoms.", "run_times": ["r²SCAN and HSE06 on the channel in our DFT code, 2 runs (3 to 12 atoms): 22 to 28 s each on 16 vCPUs (AMD EPYC, Intel Xeon).", "melt, quench and vibrations of the glass with PET-MAD, 6 runs (100 atoms): 1,497 to 2,666 s each on 4 vCPUs (AMD EPYC).", "r²SCAN relaxation of the glass in our DFT code, 6 runs (100 atoms): 175 to 558 s each on 16 vCPUs (AMD EPYC).", "levels of the glass in our DFT code, once with HSE06 and twice with dielectric-dependent PBE0, 6 runs (100 atoms): 219 to 493 s each on 16 vCPUs (AMD EPYC, Intel Xeon).", "melt and quench of the film with PET-MAD, 16 runs (122 atoms): 858 to 2,752 s each on 4 vCPUs (AMD EPYC, Intel Xeon).", "relaxation of the sheet on the film with PET-MAD and D3, 16 runs (158 atoms): 400 to 830 s each on 4 vCPUs (AMD EPYC).", "r²SCAN+rVV10 relaxation of the stack in our DFT code, 16 runs (158 atoms): 98 to 205 s each on 16 vCPUs (AMD EPYC, Intel Xeon)."]}